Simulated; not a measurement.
{"formula": "Rb2Y2TeSe3", "space_group": "P3m1", "property": "spin–orbit splittings at the band edges", "method": {"name": "r²SCAN with spin–orbit coupling", "program": "dft", "known_error": "In our tests on 11 semiconductors with no atom heavier than tellurium, r²SCAN's split-off energies were typically 5% under the measured ones (in Carrier and Wei, arXiv:cond-mat/0403409), while its gaps are usually too narrow, and its spin splittings have had only one test against measurement (Sakano et al., arXiv:1205.3005)."}, "notes": ["The bands, and so the gap, were made self-consistent with spin–orbit coupling, with no atom moved.", "The remaining notes are on the crystal's structure and ground state.", "The gap in r²SCAN+rVV10 is typically 20 to 30% too narrow, by our tests.", "With spin–orbit coupling a gap in r²SCAN+rVV10 is usually too narrow, so it needn't be nearer the real one than the gap without."], "structure": {"cell": {"a": 4.261, "c": 16.127}, "sites": [["Rb", "1a", 0, 0, 0], ["Rb", "1b", "1/3", "2/3", 0.4853], ["Y", "1c", "2/3", "1/3", 0.2426], ["Y", "1c", "2/3", "1/3", 0.7581], ["Te", "1a", 0, 0, 0.6454], ["Se", "1a", 0, 0, 0.3379], ["Se", "1b", "1/3", "2/3", 0.1472], ["Se", "1b", "1/3", "2/3", 0.8523]], "relaxed_in": "r²SCAN+rVV10", "starting_structure": "a calculated one from the Open Quantum Materials Database"}, "values": {"r²SCAN_gap_without_the_coupling_eV": 1.62, "r²SCAN_gap_with_the_coupling_eV": 1.37, "valence_top_at": "Γ", "conduction_bottom_at": "M", "valence_spin_splitting_meV": 0, "valence_spin_splitting_coefficient_α_eV_Å": "under 0.05", "conduction_spin_splitting_meV": 0, "conduction_spin_splitting_coefficient_α_eV_Å": "under 0.05"}, "ground_state": {"method": "r²SCAN+rVV10", "program": "dft", "energy_above_hull_meV_per_atom": 13, "magnetic_order": "none"}, "notes_on_the_results": {"notes": ["Without the coupling, neither edge is a threefold level that lies clear of the other bands, so no split-off energy is given.", "Spins at the valence edge: the band's two branches lie within 1 meV of each other. Near Γ they have no splitting that is linear in k, or one with a coefficient under 0.05 eV Å.", "Spins at the conduction edge: the band's two branches lie within 1 meV of each other. Near M they have no splitting that is linear in k, or one with a coefficient under 0.05 eV Å. The fit gives about 0.021, which is too small to be resolved here."]}, "run_times": {"this_property": ["r²SCAN single point, 2 runs (8 atoms): 16 s (54 k-points) and 28 s (225 k-points) on 4 vCPUs (Intel Xeon).", "r²SCAN single point with band energies, 2 runs (8 atoms, 54 k-points): 28 s (bands at 27 k-points) and 39 s (bands at 50 k-points) on 4 vCPUs (Intel Xeon).", "r²SCAN+SOC single point with band energies (8 atoms, 54 k-points, with a search for the band edges over many further k-points): 10 s on 16 vCPUs (AMD EPYC).", "Together these used 10 vCPU-minutes."]}}